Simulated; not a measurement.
{"formula": "MgInPuCl6", "space_group": "P-31c", "property": "relaxed structure and formation energy", "method": {"name": "r²SCAN+U (U = 1 eV on Pu)", "program": "dft", "known_error": "On 18 oxides and halides of Np and Pu in our tests, each left out of the fit of its elements' energies, it missed measured formation enthalpies by 0.04 eV per atom on average, but, partly against estimated enthalpies, it put some halides 0.05 to 0.27 too low."}, "notes": ["A learned potential took the relaxation's first steps, and DFT finished it. No distortion of lower symmetry was looked for, except any that an order of spins or orbitals brings, so the crystal may be unstable against one.", "The values with spin–orbit coupling rest on a further run, with no atom moved and the spins started along c. All the others leave it out.", "The hull is built from a list of measured and predicted phases of these elements, in the same method. Most of those were relaxed by a learned potential and then loosely by DFT, which in a few left the potential's cell as it was.", "The energies of the metals with a U, and of O₂, F₂ and Cl₂, each have a shift that is fitted to measured formation enthalpies.", "The density takes Pu's mass number as 244.", "The formation energy is relative to hcp Mg, tetragonal In, Pu's fitted energy and Cl₂'s fitted energy.", "Our list of phases has no other structure of this formula, so none was compared.", "The moments on plutonium are the spins alone, without the orbital moment, which opposes the spin and is usually as large or larger. The real moments on plutonium, and their order, may be quite different, or they may vanish. With five 5f electrons plutonium's real moment is about 1 μB at most, and with six it is zero, so a larger spin here doesn't mean a larger real moment.", "Plutonium has no stable isotope, so this crystal is radioactive.", "The formation energy isn't corrected for spin–orbit coupling.", "In our tests on NpO₂ and PuO₂, the gap in r²SCAN+U was 0.9 to 1.4 eV too narrow (against the measured gaps in McCleskey et al., J. Appl. Phys. 113, 013515, 2013).", "With spin–orbit coupling a gap in r²SCAN+U is usually too narrow, so it needn't be nearer the real one than the gap without.", "r²SCAN+U can choose the wrong magnetic order, or give one to a crystal that really has none."], "caution": "Some of these results are doubtful; see the notes after them.", "structure": {"cell": {"a": 6.887, "c": 13.578}, "sites": [["Mg", "2c", "1/3", "2/3", 0.25], ["In", "2b", 0, 0, 0], ["Pu", "2d", "2/3", "1/3", 0.25], ["Cl", "12i", 0.024, 0.381, 0.1423]], "relaxed_in": "r²SCAN+U (U = 1 eV on Pu)", "before_relaxation": {"source": "a calculated one from the Alexandria database", "space_group": "P-31c", "cell": {"a": 6.928, "c": 13.743}, "sites": [["Mg", "2c", "1/3", "2/3", 0.25], ["In", "2b", 0, 0, 0], ["Pu", "2d", "2/3", "1/3", 0.25], ["Cl", "12i", 0.0214, 0.3806, 0.1438]]}}, "values": {"formation_energy_eV_per_atom": -1.993, "energy_above_hull_meV_per_atom": 38, "band_gap_eV": 1.98, "gap_is_direct": false, "least_direct_gap_eV": 2.0, "density_g_per_cm3": 3.55, "volume_Å3_per_atom": 30.99, "magnetic_order": "ferromagnetic", "kind_of_order_is_decided_in_this_method": false, "net_moment_μB_per_formula_unit": 5.0, "band_gap_with_spin_orbit_eV": 1.84, "dimensions_of_bonding": 3, "is_polar": false, "nearest_neighbours_Å": {"Mg–Cl": 2.52, "Pu–Cl": 2.74, "In–Cl": 3.2}, "neighbours": {"Mg": "6 Cl at 2.52 Å [MgCl₆ octahedron, angles 86 to 95°]", "In": "6 Cl at 3.20 Å [InCl₆ octahedron]", "Pu": "6 Cl at 2.74 Å [PuCl₆ octahedron, angles 78 to 95°]", "Cl": "1 Mg at 2.52 Å, 1 Pu at 2.74 Å and 1 In at 3.20 Å"}, "shortest_distances_of_other_pairs_Å": {"Mg–Pu": 3.98}, "lowest_mixture_of_other_formulas": [{"formula": "In2PuCl5", "space_group": "Pnma", "share_of_atoms": 0.444, "formation_energy_eV_per_atom": -1.728, "structure_is_from": "Alexandria"}, {"formula": "MgCl2", "space_group": "R-3m", "share_of_atoms": 0.333, "formation_energy_eV_per_atom": -2.148, "structure_is_from": "the Materials Project"}, {"formula": "PuCl3", "space_group": "P6_3/m", "share_of_atoms": 0.222, "formation_energy_eV_per_atom": -2.461, "structure_is_from": "the Materials Project"}], "energy_above_that_mixture_meV_per_atom": 38}, "notes_on_the_results": {"notes": ["The lowest orders that were compared lie within 1 meV per magnetic atom of each other, so in this method the crystal would order only below about 10 K, if at all, unless other pairs of spins couple more strongly.", "Through its 6 Cl, Mg shares edges with 3 Pu, and corners with 6 In. Through its 6 Cl, In shares corners with 6 Mg and 6 Pu. Through its 6 Cl, Pu shares edges with 3 Mg, and corners with 6 In.", "The magnetic order is undecided, since the lowest states are too close to rank with confidence.", "An order of the f orbitals strains the crystal by up to 0.2% and shifts atoms by up to 0.02 Å, which is averaged out in the structure that is given.", "Occupations of the f shells' natural orbitals, out of 1 for each spin, with U = 1 eV on Pu: Pu, majority 1.00, 0.99 × 4, 0.08, 0.06 and minority 0.05, 0.04, 0.03, 0.02, 0.01 × 2, 0.00. These 5f orbitals are found without spin–orbit coupling, which would mix them, so the real states are combinations of them.", "The electrons with a U may settle in several states, and this is the lowest that a search found in this cell. The orbitals with a U have less symmetry than the starting structure, and the atoms were free to follow.", "The band gap is indirect, from Γ to M. Both edges of the gap belong to the majority spin. The least direct gap within one spin lies at M."]}, "run_times": {"relaxation_and_ground_state": ["The learned potential PET-OMat, first guess at the structure, which DFT may not use (18 atoms): 11 s on 4 vCPUs (AMD EPYC).", "r²SCAN+U single point, 13 runs (18 atoms, spin-polarised): from 33 s (8 k-points, light settings) to 6.8 min (32 k-points) on 4 vCPUs (Intel Xeon), summing to 31 min.", "r²SCAN+U single point, 9 runs (spin-polarised): from 25 s (36 atoms, 6 k-points, light settings) to 3.3 min (18 atoms, 32 k-points) on 16 vCPUs, summing to 8.8 min.", "r²SCAN+U search for the lowest filling of the orbitals, 3 runs (18 atoms, spin-polarised, light settings): from 61 s (9 k-points) to 13 min (12 k-points) on 4 vCPUs (Intel Xeon), summing to 19 min.", "r²SCAN+U single point, with its SCF unconverged, 2 runs (18 atoms, 32 k-points, spin-polarised): 12 to 14 min each on 4 vCPUs (Intel Xeon).", "r²SCAN+U relaxation, 5 runs (18 atoms, spin-polarised): from 2.0 min (16 k-points, 4 steps) to 7.3 min (75 k-points, 2 steps) on 16 vCPUs (Intel Xeon), summing to 23 min.", "r²SCAN+U single point with band energies, 3 runs (18 atoms, spin-polarised): from 36 s (12 k-points, bands at 15 k-points) to 2.6 min (75 k-points, bands at 57 k-points) on 16 vCPUs (Intel Xeon), summing to 5.4 min.", "r²SCAN+U+SOC single point with band energies, 2 runs (18 atoms, 12 k-points): 7.0 min (bands at 15 k-points) and 48 min (with a search for the band edges over many further k-points) on 16 vCPUs (Intel Xeon).", "Together these used 30 vCPU-hours."]}}